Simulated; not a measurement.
{"formula": "Sr2AgCuO4", "space_group": "P4/mmm", "property": "lattice thermal conductivity", "of": {"temperature_K": 600}, "method": {"name": "the phonons' Boltzmann equation with three-phonon, four-phonon and isotope scattering but none by electrons, and wave-like tunnelling between branches, on forces from r²SCAN", "program": "The DFT code, phono3py 4.13 and FourPhonon 1.3, with our own scripts for the force constants", "known_error": "In our tests near 300 K, some in PBEsol, crystals that were too anharmonic for this method or had imaginary modes came out at 0.3 to 4 times the measured value."}, "notes": ["Ag and Cu are ordered here on sites with like surroundings, over which a real sample may mix them at random. The conductivity is the ordered model's. Scattering by disorder is left out, so the disordered alloy's may be several times lower, above all where it mixes unlike masses.", "In r²SCAN the crystal has no gap, or one of under 0.1 eV. Heat that electrons carry, which is most of a good metal's, is left out, and so is their scattering of phonons. In our test, InAs, InSb and black phosphorus, whose calculated gaps are under 0.1 eV, came within 13% of their measured conductivities. Cu, TiC and θ-TaN came within 15% of the lattice's part in published calculations that have that scattering, but W was 4 times as high. Al was about 2 to 3.5 times as high as published even without it. TiN, HfN, TaC and NbC, which were checked for their high values, were 4 to 9 times as high as published lattice parts.", "The supercells' electrons are smeared by 0.2 eV, which weakens any anomaly that comes from the Fermi surface.", "Wavevectors q are in the reciprocal axes of the conventional cell.", "The remaining notes are on the crystal's structure and ground state.", "r²SCAN binds monovalent Cu in oxides too weakly against divalent Cu and the metal, by about 0.1 eV for each Cu atom in our test against measurement. So it makes Cu₂O unstable against CuO and Cu, though the real one is stable."], "caution": "Some of these results are doubtful; see the notes after them.", "structure": {"cell": {"a": 5.743, "c": 3.392}, "sites": [["Ag", "1a", 0, 0, 0], ["Sr", "2e", 0, 0.5, 0.5], ["Cu", "1c", 0.5, 0.5, 0], ["O", "4j", 0.2666, 0.2666, 0]], "relaxed_in": "r²SCAN", "starting_structure": "a calculated one, made by putting other elements into a structure from the Materials Project or the Crystallography Open Database and relaxing it with the learned potential PET-OMat"}, "values": {"conductivity_W_per_m_K": null}, "ground_state": {"method": "r²SCAN", "program": "dft", "energy_above_hull_meV_per_atom": 11, "magnetic_order": "none"}, "notes_on_the_results": {"notes": ["The conductivity isn't settled, since in displacements as large as thermal motion's at 600 K the cubic forces are 30.3% of the harmonic ones, and we trust force constants of the lattice at rest only up to 30%. Its phonons' widths are on average 7.7% of their frequencies. The fitted force constants give no imaginary phonon.", "The solution itself came to 2.50 W/(m K), as a mean over directions. That and the figures below may be far off, and count as no values. In our tests, crystals that were too anharmonic mostly came out at 0.4 to 0.9 times their measured conductivities, but CuI at 4 times. The force constants were fitted to the forces in 90 randomly displaced supercells, without the long-range forces of Born charges, which need a gap.", "By direction, the solution came to 2.70 W/(m K) in the plane of a and b, and 2.09 along c.", "The heat capacity is 2.85 MJ/(m³ K). In displacements as large as classical thermal motion's, the cubic forces are 30% of the harmonic ones. The strongest bonds set that figure, which says little of a loosely held atom. Over all the modes, most of which carry little heat, the phonons' widths are on average 7.7% of their frequencies. Four-phonon collisions make 16% of the scattering of those that carry the heat.", "Half of the heat is carried by phonons below 89 cm⁻¹, and nine tenths below 263, in a spectrum that reaches 551. Half is carried by free paths of over 4.5 nm, in modes that hold 2.2% of the heat capacity. Half is carried by phonons that are faster than 2.8 km/s, and half by those that live longer than 1.8 ps. These medians follow whichever modes still carry the heat, so more scattering can raise them.", "By frequency, in steps of 50 cm⁻¹ from zero, the shares of the heat are 28, 30, 15, 10, 6, 2, 1, 1, 1 and 2%, with 3% above 500. By branch, counted from the lowest at each wavevector, the first 6 carry 11, 21, 28, 3, 4 and 4%, and the other 18 together 29%.", "These are the 8 modes with the largest shares of the heat on this mesh of 1,377 wavevectors, each with its number of equivalent wavevectors, its frequency, speed and lifetime, and their joint share: branch 3 at q = (1/9, 0, 0), ×4, 43 cm⁻¹, 6.6 km/s, 15 ps, 6.3%; branch 2 at q = (1/9, 1/9, 0), ×4, 34 cm⁻¹, 3.7 km/s, 30 ps, 3.3%; branch 3 at q = (1/9, 0, 1/17), ×8, 47 cm⁻¹, 5.9 km/s, 5.8 ps, 3.2%; branch 2 at q = (1/9, 0, 1/17), ×8, 29 cm⁻¹, 3.3 km/s, 14 ps, 2.4%; branch 3 at q = (0, 0, 1/17), ×2, 28 cm⁻¹, 4.6 km/s, 27 ps, 2.4%; branch 2 at q = (1/9, 1/9, 1/17), ×8, 37 cm⁻¹, 3.5 km/s, 11 ps, 1.9%; branch 3 at q = (2/9, 0, 1/17), ×8, 85 cm⁻¹, 5.8 km/s, 3.5 ps, 1.5%; branch 3 at q = (2/9, 1/9, 1/17), ×16, 92 cm⁻¹, 5.3 km/s, 1.8 ps, 1.3%. The modes nearest Γ also stand for the longer waves that the mesh misses, so their shares, and those of the lowest frequencies, depend on the mesh. The four-phonon rates are sampled at random, so the lifetime and share of a mode that is scattered mostly that way can be far off.", "It would be 20% higher without four-phonon scattering, the same with one isotope of each element, and 2% lower by relaxation times, which treat every collision as resisting the flow. Tunnelling between modes gives 15% of it, or 0.38 W/(m K), which is left out of the shares of the heat above. Our own correction for the longest sound waves, which phono3py's mesh samples poorly, gives 8% of the conductivity. In grains of 100 nm, whose walls scatter every phonon, it is 2.19 W/(m K), or 88% as much. That includes 0.38 W/(m K) of tunnelling, which was calculated again with the walls' scattering added to the modes' widths. Of the heat in those grains, tunnelling aside, half is carried below 96 cm⁻¹ and nine tenths below 297, and the lowest three branches carry 54%. With tunnelling, the conductivity within such a grain is 2.35 W/(m K) along a, 2.35 along b and 1.88 along c. Tunnelling isn't calculated again for the mean values without four-phonon scattering and with one isotope of each element, but is held at 0.38 W/(m K).", "By the fitted force constants, the lowest optical mode at Γ is 98 cm⁻¹, moving the atoms mostly along c, with 73% of its kinetic energy on Ag and 20% on Sr; and the lowest mode of the waves that double the cell, at A, is 50 cm⁻¹, moving the atoms mostly along c, with 86% of its kinetic energy on Ag and 14% on Sr. A mode can be low because its atoms are heavy, so these shares needn't show which atom is held most loosely.", "At 600 K its phonons are strongly damped. Heat then also shifts their frequencies, which is left out, and can change the value by a third or more.", "A separate calculation of its harmonic spectrum, by frozen waves, found no imaginary mode at its own wavevectors.", "The remaining notes are on the crystal's structure and ground state.", "The crystal's relaxation began in space group C2/m with 8 atoms in the primitive cell, and ended within 0.03 Å of the higher symmetry of space group P4/mmm.", "By the formula's charges, there are holes on its Cu, its Ag or its anions, which r²SCAN may spread too far. So the real crystal may have moments or a gap, as most other salts with such holes do in our calculations."]}, "run_times": {"this_property": ["Drawing of randomly displaced supercells: 1 s on 4 vCPUs (AMD EPYC).", "r²SCAN single point, 94 runs: from 11 s (24 atoms, 48 k-points) to 51 s (40 atoms, 72 k-points) on 16 vCPUs, summing to 35 min.", "phono3py and FourPhonon, phonon Boltzmann transport with three-phonon scattering and randomly sampled four-phonon processes, after a fit of force constants to given forces (8 atoms, 1,377 three-phonon q-points): 3.6 min on 16 vCPUs (AMD EPYC).", "Together these used 10 vCPU-hours."]}}